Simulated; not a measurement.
{"formula": "SrAgNiF6", "space_group": "P2_1/c", "property": "lattice thermal conductivity", "of": {"temperature_K": 300}, "method": {"name": "the phonons' Boltzmann equation with three-phonon, four-phonon and isotope scattering but none by spins, and wave-like tunnelling between branches, on forces from r²SCAN+U", "program": "The DFT code, phono3py 4.13 and FourPhonon 1.3, with our own scripts for the force constants", "known_error": "In our tests near 300 K, some in PBEsol, crystals that were too anharmonic for this method or had imaginary modes came out at 0.3 to 4 times the measured value."}, "notes": ["The crystal is taken as perfectly ordered, and any mixing of its elements on one kind of site, as in a solid solution, would usually lower the conductivity, and greatly if their masses differ widely.", "The forces are those of the ferrimagnetic state that was calculated, at 0 K. Heat that the spins carry is left out, and so is their scattering of phonons. That scattering would lower the lattice's part, above all where the spins are disordered. In our test at 300 K, MnF₂, MnO and MnTe, and NiO and Fe₂O₃ with a U, came out at 0.7 to 1.4 times their measured conductivities, but Cr₂O₃ at 3.4 times.", "An element's sites are numbered in the order in which the structure lists them.", "Wavevectors q are in the reciprocal axes of the conventional cell.", "The remaining notes are on the crystal's structure and ground state.", "r²SCAN+U can choose the wrong magnetic order, or give one to a crystal that really has none.", "With a U, an order of the d orbitals can distort a crystal far more than it really does."], "caution": "Some of these results are doubtful; see the notes after them.", "structure": {"cell": {"a": 5.711, "b": 9.956, "c": 8.741, "beta": 94.18}, "sites": [["Ag", "4e", 0.2412, 0.2175, 0.4889], ["Sr", "4e", 0.2647, 0.584, 0.3352], ["Ni", "4e", 0.2428, 0.5761, 0.7393], ["F", "4e", 0.0418, 0.0604, 0.6542], ["F", "4e", 0.0786, 0.7429, 0.6422], ["F", "4e", 0.1393, 0.079, 0.0881], ["F", "4e", 0.4083, 0.0761, 0.3416], ["F", "4e", 0.4348, 0.697, 0.8798], ["F", "4e", 0.487, 0.6059, 0.5989]], "relaxed_in": "r²SCAN+U (U = 2.4 eV on Ni)", "starting_structure": "a calculated one from the Alexandria database"}, "values": {"conductivity_W_per_m_K": null}, "ground_state": {"method": "r²SCAN+U", "program": "dft", "energy_above_hull_meV_per_atom": 90, "magnetic_order": "ferrimagnetic"}, "notes_on_the_results": {"notes": ["The conductivity isn't settled, since at 300 K the calculated widths of its phonons are on average 10.2% of their frequencies, and we trust this perturbation theory only up to 8%. The fitted force constants give no imaginary phonon.", "The solution itself came to 0.92 W/(m K), as a mean over directions. That and the figures below may be far off, and count as no values. In our tests, crystals that were too anharmonic mostly came out at 0.4 to 0.9 times their measured conductivities, but CuI at 4 times. The force constants were fitted to the forces in 36 randomly displaced supercells, with Born charges found by perturbation theory with PBEsol+U, on the crystal as relaxed in that, with a U of 5 eV on Ag and 6.2 eV on Ni.", "By direction, the solution came to 0.94 W/(m K) along a, 0.91 along b and 0.88 along c, and its principal values are 0.79, 0.91 and 1.04. The lowest lies 36° from c.", "The heat capacity is 2.66 MJ/(m³ K). In displacements as large as classical thermal motion's, the cubic forces are 24% of the harmonic ones. The strongest bonds set that figure, which says little of a loosely held atom. Over all the modes, most of which carry little heat, the phonons' widths are on average 10.2% of their frequencies. Four-phonon collisions make 18% of the scattering of those that carry the heat.", "Half of the heat is carried by phonons below 36 cm⁻¹, and nine tenths below 216, in a spectrum that reaches 491. Half is carried by free paths of over 3.9 nm, in modes that hold 0.51% of the heat capacity. Half is carried by phonons that are faster than 1.9 km/s, and half by those that live longer than 2.2 ps. These medians follow whichever modes still carry the heat, so more scattering can raise them.", "By frequency, in steps of 50 cm⁻¹ from zero, the shares of the heat are 60, 16, 9, 4, 2, 2, 1 and 2%, with 4% above 400. By branch, counted from the lowest at each wavevector, the first 6 carry 16, 27, 16, 2, 2 and 1%, and the other 102 together 36%.", "These are the 8 modes with the largest shares of the heat on this mesh of 175 wavevectors, each with its number of equivalent wavevectors, its frequency, speed and lifetime, and their joint share: branch 3 at q = (0, 0, 1/5), ×2, 31 cm⁻¹, 4.3 km/s, 6.7 ps, 6.4%; branch 2 at q = (0, 0, 1/5), ×2, 18 cm⁻¹, 2.8 km/s, 13 ps, 5.0%; branch 2 at q = (0, 1/5, 0), ×2, 17 cm⁻¹, 2.5 km/s, 16 ps, 4.5%; branch 3 at q = (0, 1/5, 0), ×2, 29 cm⁻¹, 4.0 km/s, 5.8 ps, 4.0%; branch 2 at q = (1/7, 0, 0), ×2, 22 cm⁻¹, 2.5 km/s, 8.7 ps, 3.0%; branch 1 at q = (0, 0, 1/5), ×2, 18 cm⁻¹, 2.4 km/s, 8.7 ps, 2.5%; branch 1 at q = (0, 1/5, 1/5), ×4, 15 cm⁻¹, 1.6 km/s, 11 ps, 2.3%; branch 2 at q = (0, 1/5, 1/5), ×4, 23 cm⁻¹, 2.3 km/s, 4.7 ps, 2.1%. The modes nearest Γ also stand for the longer waves that the mesh misses, so their shares, and those of the lowest frequencies, depend on the mesh. The four-phonon rates are sampled at random, so the lifetime and share of a mode that is scattered mostly that way can be far off.", "It would be 10% higher without four-phonon scattering, the same with one isotope of each element, and the same by relaxation times. Tunnelling between modes gives 62% of it, or 0.57 W/(m K), which is left out of the shares of the heat above. Our own correction for the longest sound waves, which phono3py's mesh samples poorly, gives 6% of the conductivity. In grains of 100 nm, whose walls scatter every phonon, it is 0.88 W/(m K), or 96% as much. That includes 0.57 W/(m K) of tunnelling, which was calculated again with the walls' scattering added to the modes' widths. Of the heat in those grains, tunnelling aside, half is carried below 40 cm⁻¹ and nine tenths below 237, and the lowest three branches carry 54%. With tunnelling, the conductivity within such a grain is 0.91 W/(m K) along a, 0.88 along b and 0.83 along c. Tunnelling isn't calculated again for the mean values without four-phonon scattering and with one isotope of each element, but is held at 0.57 W/(m K).", "By the fitted force constants, the lowest optical mode at Γ is 41 cm⁻¹, with 60% of its kinetic energy on F (19% on F3 and 18% on F1) and 27% on Sr; and the lowest mode of the waves that double the cell, at q = (1/2, 0, 1/2), is 25 cm⁻¹, with 60% of its kinetic energy on F (24% on F3 and 11% on F1) and 24% on Sr. Under 40 cm⁻¹ the fit can be off by tens of cm⁻¹, and can hide a weak instability. A mode can be low because its atoms are heavy, so these shares needn't show which atom is held most loosely.", "At 300 K its phonons are strongly damped. Heat then also shifts their frequencies, which is left out, and can change the value by a third or more.", "In its harmonic spectrum, by frozen waves, a mode at Γ or on the zone's boundary is too soft, beside the calculation's noise, to be sure of its frequency or that it's real.", "The remaining notes are on the crystal's structure and ground state.", "The crystal's relaxation began in space group P-31c with 18 atoms in the primitive cell, and didn't keep that symmetry.", "The crystal has moments on Ag, which has no U, and in our tests on such compounds the gap in r²SCAN+U was typically a third of HSE06's."]}, "run_times": {"this_property": ["Drawing of randomly displaced supercells: 12 s on 4 vCPUs (Intel Xeon).", "r²SCAN+U single point, 20 runs (spin-polarised): from 10 min to 36 min (both of those: 288 atoms, 12 k-points) on 32 vCPUs, summing to 6.8 h.", "r²SCAN+U single point, 20 runs (spin-polarised): from 4.6 min (216 atoms, 2×2×2 k-mesh) to 33 min (216 atoms, 12 k-points) on 16 vCPUs, summing to 5.9 h.", "PBEsol+U single point, 5 runs (spin-polarised): from 18 s (72 atoms, 12 k-points) to 5.7 min (72 atoms, 54 k-points) on 16 vCPUs, summing to 13 min.", "PBEsol+U search for the lowest filling of the orbitals (72 atoms, 4 k-points, spin-polarised, light settings): 83 s on 16 vCPUs (Intel Xeon).", "PBEsol+U relaxation (72 atoms, 24 k-points, spin-polarised, 7 steps): 2.7 min on 16 vCPUs (Intel Xeon).", "PBEsol+U single point with band energies, 2 runs (36 atoms, 84 k-points, spin-polarised): 58 s (bands at 15 k-points) and 2.4 min (bands at 100 k-points) on 16 vCPUs (Intel Xeon).", "PBEsol+U DFPT permittivity and Born charges with their ground state (36 atoms, 54 k-points, further k-points of its own for the field's response, spin-polarised): 9.9 min on 16 vCPUs (Intel Xeon).", "phono3py and FourPhonon, phonon Boltzmann transport with three-phonon scattering and randomly sampled four-phonon processes, after a fit of force constants to given forces (36 atoms, 175 three-phonon q-points): 16 min on 16 vCPUs (AMD EPYC).", "Together these used 325 vCPU-hours."]}}